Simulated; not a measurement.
{"material": "amorphous Si₈₁Al₁₉ oxynitride with 48% N", "nominal_atomic_percent": {"Al": 7.49, "N": 29.07, "O": 31.5, "Si": 31.94}, "how_its_cells_were_made": "The learned potential PET-MAD-S 1.6 cooled 6 melts of about 102 atoms (starting temperature 3600 to 4200 K) at 80 to 91 K/ps, with its pressure corrected to DFT's, to 45% of their starting temperature, and then to 300 K in a few ps. VASP, in r²SCAN+rVV10 without spin, then relaxed each glass's atoms and volume at 0 K. Springs kept the hot anions from pairing. So fast a quench leaves more disorder than a real glass has, and the composition may really crystallise or unmix.", "cell": "Number 2 of 6. One cell's values scatter about the glass's.", "atoms_in_the_cell": {"Al": 8, "N": 30, "O": 33, "Si": 33}, "structure": {"method": "A learned potential's quench, last relaxed in r²SCAN+rVV10 by our DFT code.", "cubic_cell_side_angstrom": 10.785, "positions_angstrom": {"Al": [[3.17, 1.91, 7.17], [5.07, 2.82, 0.99], [0.49, 8.57, 2.8], [1.61, 9.96, 8.31], [6.45, 8.09, 3.92], [3.33, 0.93, 1.73], [7.51, 4.29, 5.62], [7.21, 2.63, 8.6]], "N": [[5.45, 9.55, 7.17], [8.15, 2.14, 4.18], [1.49, 2.41, 6.54], [5.78, 9.55, 9.88], [6.46, 7.48, 8.71], [8.64, 1.55, 9.06], [6.67, 3.32, 1.84], [10.02, 10.35, 10.47], [0.83, 9.36, 4.42], [1.84, 1.16, 0.64], [7.17, 2.7, 6.72], [7.35, 8.54, 5.55], [1.8, 9.46, 10.17], [7.86, 6.79, 3.77], [2.28, 6.54, 0.01], [8.38, 5.78, 1.12], [7.56, 5.91, 6.48], [6.57, 4.46, 8.61], [8.2, 9.63, 8.3], [8.53, 3.87, 10.38], [6.05, 9.21, 2.46], [9.37, 4.32, 4.98], [3.23, 10.11, 2.76], [4.54, 1.26, 5.96], [10.05, 7.14, 5.57], [3.83, 2.61, 2.28], [3.57, 8.04, 8.85], [4.53, 7.74, 3.91], [3.01, 0.19, 7.77], [5.91, 3.52, 4.68]], "O": [[8.52, 10.28, 2.27], [3.3, 9.5, 5.47], [4.63, 3.56, 10.28], [8.61, 6.24, 8.99], [8.2, 8.6, 0.14], [6.19, 0.98, 3.05], [10.68, 5.61, 10.28], [0.29, 9.93, 1.72], [2.21, 1.01, 4.4], [1.43, 3.69, 1.82], [1.93, 7.19, 5.28], [5.97, 1.49, 9.12], [1.73, 6.0, 8.28], [9.71, 8.05, 1.98], [7.05, 0.44, 0.59], [4.46, 3.25, 7.45], [7.49, 0.21, 6.03], [1.71, 7.41, 2.53], [10.52, 3.17, 8.42], [10.35, 5.98, 3.1], [4.66, 0.97, 0.51], [9.69, 1.65, 6.32], [2.31, 3.71, 4.28], [1.83, 3.84, 10.08], [3.98, 6.93, 6.56], [10.56, 2.41, 0.17], [0.12, 0.44, 8.2], [3.37, 5.34, 2.37], [9.3, 3.55, 2.27], [3.79, 7.97, 1.17], [4.13, 5.5, 8.7], [0.12, 2.32, 3.99], [0.93, 8.8, 7.18]], "Si": [[2.8, 3.82, 2.71], [8.93, 6.65, 2.45], [9.31, 9.51, 1.05], [7.2, 5.99, 8.15], [4.19, 10.55, 6.64], [4.39, 8.87, 2.58], [1.32, 2.77, 0.48], [0.68, 8.21, 5.71], [6.93, 10.63, 2.12], [7.33, 8.73, 9.57], [0.87, 10.57, 0.31], [2.73, 6.62, 1.64], [5.5, 2.62, 6.09], [1.5, 2.4, 4.83], [9.32, 0.02, 8.97], [9.51, 3.06, 3.79], [8.09, 4.03, 1.28], [7.16, 9.64, 6.81], [6.6, 2.55, 3.41], [2.3, 10.22, 4.2], [5.82, 0.41, 10.29], [9.08, 5.51, 10.34], [4.96, 4.16, 8.86], [2.8, 8.14, 10.38], [0.08, 1.97, 7.36], [3.49, 7.71, 5.23], [5.16, 8.62, 8.59], [10.15, 5.73, 4.66], [9.6, 2.73, 9.74], [1.43, 5.41, 9.82], [3.24, 6.59, 7.99], [8.22, 7.14, 5.49], [8.16, 1.61, 5.81]]}}, "density": {"method": "The volume that VASP's r²SCAN+rVV10 gave after the learned potential's quench.", "known_error": "It was 4% from the measured density (root mean square) in 45 oxide glasses and dense films.", "g_per_cm3": 2.77}, "thermal_conductivity": {"method": "Calculated by the harmonic theory of Allen and Feldman, in r²SCAN+rVV10 without spin, by our plane-wave PAW DFT code. That relaxed the cell's atoms again at its volume, to 0.003 eV/Å, and found its force constants by perturbation theory, at 500 eV and Γ. They were interpolated to 4×4×4 wavevectors, with the long-ranged forces of the Born charges. A mode's diffusivity sums its couplings to the others by the heat flux, and we gave that sum's delta function a Gaussian's standard deviation of 1.6 meV, which is four spacings of the lower half of the modes. The modes have Bose–Einstein statistics, and the structure is frozen at every temperature. Anharmonicity, the long free paths of sound waves, any electrons' heat and a film's interfaces are left out.", "known_error": "It usually reads low, and it failed its check on films. For about 55 bulk oxide glasses at room temperature, it gave a median 0.8 of the measured value, and 0.65 to 1.1 for eight in ten. About a quarter of those were measured as diffusivities, which we multiplied by our own heat capacities. For 19 oxide and nitride films the median was 0.8 too, but that range was 0.5 to 1.6, and it predicted the changes between one laboratory's films no better than assuming none. In–Zn and In–Ga–Zn oxides read 0.45 to 0.75, and no oxide of Hf or Zr could be checked. Other temperatures are nearly unchecked, and the cold values can be much lower still, as Si₃N₄'s was at 100 K.", "cautions": ["Some of these results are doubtful; see the notes after them."], "at_300_k_w_per_m_k": 1.17, "along_x_y_and_z_at_300_k_w_per_m_k": [1.17, 1.18, 1.16], "by_temperature_w_per_m_k": {"100 K": 0.468, "150 K": 0.726, "200 K": 0.919, "250 K": 1.06, "300 K": 1.17, "400 K": 1.32, "500 K": 1.41, "600 K": 1.47}, "notes_on_the_results": {"cautions": ["In this cell, halving or doubling the Gaussian changes the value at 100 K by 12%."]}}, "dielectric_response": {"method": "Perturbation theory in r²SCAN+rVV10 by our DFT code, on a shifted 2×2×2 mesh, with the ions' part from the harmonic modes at Γ. One soft mode can dominate that part in a cell.", "known_error": "These weren't themselves checked against measurements. In 356 oxide cells both constants were a median 2% above those of a method in VASP, whose static constant erred by about 25% against measured oxides. That one was 1.6 to 1.8 times too high for five of nine films with much La or Zr, and only 0.4 to 0.6 of the four highest measured constants, those of Nb₂O₅, SrTa₂O₆, LaLuO₃ and a bismuth borate.", "electronic_dielectric_constant": 3.13, "static_dielectric_constant": 6.47, "mean_born_charges_e": {"Al": 2.69, "N": -2.19, "O": -1.87, "Si": 3.21}}, "run_times": ["r²SCAN+rVV10 relaxation, perturbation theory with a field and Allen–Feldman sums in our DFT code (104 atoms): 370 s on 16 vCPUs (AMD EPYC)."]}